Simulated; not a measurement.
{"formula": "RbPbBr2Cl", "space_group": "I4/mcm", "property": "relaxed structure and formation energy", "method": {"name": "r²SCAN+rVV10", "program": "dft"}, "notes": ["A learned potential took the relaxation's first steps, and DFT finished it. No distortion of lower symmetry was looked for, except any that an order of spins or orbitals brings, so the crystal may be unstable against one.", "The values with spin–orbit coupling rest on a further run, with no atom moved. All the others leave it out. In our tests on four compounds of Pb, formation energies lay 0.12 eV per atom below measured enthalpies on average without the coupling, and 0.03 below with it.", "The hull is built from a list of measured and predicted phases of these elements, in the same method. Most of those were relaxed by a learned potential and then loosely by DFT, which in a few left the potential's cell as it was.", "Without spin–orbit coupling, which lowers free atoms of Tl, Pb, Bi and Po, the cohesive energy is too high.", "The formation energy is relative to bcc Rb, fcc Pb, solid Br₂ and Cl₂ molecules.", "Our list of phases has no other structure of this formula, so none was compared.", "Without spin–orbit coupling, the gap in r²SCAN+rVV10 of a halide of Tl or Pb is typically about 10% too narrow.", "With spin–orbit coupling a gap in r²SCAN+rVV10 is usually too narrow, so it needn't be nearer the real one than the gap without."], "values": {"formation_energy_eV_per_atom": -1.524, "energy_above_hull_meV_per_atom": 54, "cohesive_energy_eV_per_atom": 3.17, "band_gap_eV": 2.51, "gap_is_direct": true, "least_direct_gap_eV": 2.51, "density_g_per_cm3": 4.37, "volume_Å3_per_atom": 37.09, "magnetic_order": "none", "formation_energy_with_spin_orbit_eV_per_atom": -1.466, "band_gap_with_spin_orbit_eV": 1.38, "least_direct_gap_with_spin_orbit_eV": 1.38, "dimensions_of_bonding": 3, "is_polar": false, "nearest_neighbours_Å": {"Pb–Cl": 2.84, "Pb–Br": 2.98, "Rb–Br": 3.48}, "neighbours": {"Rb": "4 Br at 3.48 Å and 4 Cl at 4.04 Å", "Pb": "2 Cl at 2.84 Å and 4 Br at 2.98 Å [PbCl₂Br₄ octahedron]", "Br": "2 Pb at 2.98 Å (147° apart) and 2 Rb at 3.48 Å", "Cl": "2 Pb at 2.84 Å (180° apart) and 4 Rb at 4.04 Å"}, "lowest_mixture_of_other_formulas": [{"formula": "RbPb2Br5", "space_group": "I4/mcm", "share_of_atoms": 0.64, "formation_energy_eV_per_atom": -1.324, "structure_is_from": "the Materials Project"}, {"formula": "Rb3PbCl5", "space_group": "Pnma", "share_of_atoms": 0.36, "formation_energy_eV_per_atom": -2.031, "structure_is_from": "the Materials Project"}], "energy_above_that_mixture_meV_per_atom": 54}, "structure": {"cell": {"a": 8.075, "c": 11.376}, "sites": [["Rb", "4b", 0, 0.5, 0.25], ["Pb", "4c", 0, 0, 0], ["Br", "8h", 0.1758, 0.6758, 0], ["Cl", "4a", 0, 0, 0.25]], "relaxed_in": "r²SCAN+rVV10", "before_relaxation": {"source": "a calculated one, made by putting other elements into a structure from the Materials Project or the Crystallography Open Database and relaxing it with the learned potential PET-OMat", "space_group": "I4/mcm", "cell": {"a": 8.246, "c": 11.528}, "sites": [["Rb", "4b", 0, 0.5, 0.25], ["Pb", "4c", 0, 0, 0], ["Br", "8h", 0.1773, 0.6773, 0], ["Cl", "4a", 0, 0, 0.25]]}}, "notes_on_the_results": {"notes": ["Through its 4 Br and 2 Cl, Pb shares corners with 6 Pb (Pb–Cl/Br–Pb 147 to 180°). That count leaves out Rb.", "No moments survive from a start with parallel spins.", "The band gap is direct, at Γ."], "on_the_method": {"known_error": "On compounds with a large volume per atom in our tests, it missed measured formation enthalpies by 0.06 eV per atom and volumes by 1.7% on average. Its competing phases and elements may have used any of our builds. Put on one zero, their energies agreed within 0.13 meV per atom in nine of ten, but about one magnetic run in fifty ended in another state."}}, "run_times": {"relaxation_and_ground_state": ["The learned potential PET-MAD, first guess at the structure, which DFT may not use (10 atoms): 11 s on 4 vCPUs (Intel Xeon).", "r²SCAN+rVV10 single point, 2 runs (10 atoms): 7 s (16 k-points) and 10 s (3×3×3 k-mesh, spin-polarised) on 4 vCPUs (Intel Xeon).", "r²SCAN+rVV10 relaxation (10 atoms, 3×3×3 k-mesh, 6 steps): 16 s on 4 vCPUs (Intel Xeon).", "r²SCAN+rVV10 relaxation (10 atoms, 5×5×5 k-mesh, 2 steps): 7 s on 16 vCPUs (Intel Xeon).", "r²SCAN+rVV10 single point with band energies, 2 runs (10 atoms, 3×3×3 k-mesh): 9 s (bands at 3 k-points) and 15 s (bands at 37 k-points) on 4 vCPUs (Intel Xeon).", "r²SCAN+rVV10+SOC single point with band energies, 2 runs (10 atoms, 16 k-points): 9 s (bands at 8 k-points) and 11 s (with a search for the band edges over many further k-points) on 16 vCPUs (Intel Xeon).", "Together these used 12 vCPU-minutes."]}}